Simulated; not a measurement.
{"formula": "La6ZnGe2S14", "space_group": "P3", "property": "relaxed structure and formation energy", "method": {"name": "r²SCAN", "program": "dft", "known_error": "On compounds other than oxides and halides in our tests, it missed measured formation enthalpies by 0.06 eV per atom and volumes by 1.6% on average. Its competing phases and elements may have used any of our builds. Put on one zero, their energies agreed within 0.13 meV per atom in nine of ten, but about one magnetic run in fifty ended in another state."}, "notes": ["A learned potential took the relaxation's first steps, and DFT finished it. No distortion of lower symmetry was looked for, except any that an order of spins or orbitals brings, so the crystal may be unstable against one.", "The hull is built from a list of measured and predicted phases of these elements, in the same method. Most of those were relaxed by a learned potential and then loosely by DFT, which in a few left the potential's cell as it was.", "A label such as La1 counts that element's sites, in the structure's order.", "Our list of phases has no other structure of this formula, so none was compared.", "The gap in r²SCAN is typically 20 to 30% too narrow, by our tests."], "values": {"formation_energy_eV_per_atom": -1.872, "energy_above_hull_meV_per_atom": 0, "cohesive_energy_eV_per_atom": 5.1, "band_gap_eV": 2.33, "gap_is_direct": false, "least_direct_gap_eV": 2.45, "density_g_per_cm3": 4.55, "volume_Å3_per_atom": 23.68, "magnetic_order": "none", "dimensions_of_bonding": 3, "is_polar": true, "nearest_neighbours_Å": {"Ge–S": 2.18, "Zn–S": 2.54, "La–S": 2.85}, "neighbours": {"La1 and La2": "8 S at 2.85 to 3.26 Å", "Zn": "6 S (3 at 2.54 and 3 at 2.69 Å) [ZnS₆ octahedron, angles 85 to 97°]", "Ge1 and Ge2": "4 S at 2.18 to 2.23 Å [GeS₄ tetrahedron, angles 106 to 113°]", "S1, S2, S4 and S6": "1 Ge at 2.18 to 2.23 Å and 3 La at 2.93 to 3.11 Å", "S3 and S5": "1 Zn at 2.54 to 2.69 Å and 4 La at 2.85 to 3.26 Å"}, "shortest_distances_of_other_pairs_Å": {"La–Zn": 3.56, "La–Ge": 3.73}, "lowest_mixture_of_other_formulas": [{"formula": "La2GeS5", "space_group": "P2_1/c", "share_of_atoms": 0.696, "formation_energy_eV_per_atom": -1.771, "structure_is_from": "the Materials Project"}, {"formula": "La2S3", "space_group": "Pnma", "share_of_atoms": 0.217, "formation_energy_eV_per_atom": -2.517, "structure_is_from": "the Materials Project"}, {"formula": "ZnS", "space_group": "F-43m", "share_of_atoms": 0.087, "formation_energy_eV_per_atom": -0.982, "structure_is_from": "the Materials Project"}], "energy_above_that_mixture_meV_per_atom": -7}, "structure": {"cell": {"a": 10.365, "c": 5.853}, "sites": [["La", "3d", 0.125, 0.3547, 0], ["La", "3d", 0.357, 0.2301, 0.4952], ["Zn", "1a", 0, 0, 0.7433], ["Ge", "1b", "1/3", "2/3", 0.4188], ["Ge", "1c", "2/3", "1/3", 0.91], ["S", "1b", "1/3", "2/3", 0.7905], ["S", "1c", "2/3", "1/3", 0.2827], ["S", "3d", 0.0868, 0.2418, 0.5277], ["S", "3d", 0.1082, 0.5868, 0.2696], ["S", "3d", 0.2442, 0.159, 1.0015], ["S", "3d", 0.522, 0.1077, 0.7632]], "relaxed_in": "r²SCAN", "before_relaxation": {"source": "a guess, made by putting other elements into another crystal's structure, and relaxing or resizing it with learned potentials", "space_group": "P3", "cell": {"a": 10.377, "c": 5.851}, "sites": [["La", "3d", 0.1237, 0.3548, 0], ["La", "3d", 0.3562, 0.2301, 0.4927], ["Zn", "1a", 0, 0, 0.7497], ["Ge", "1b", "1/3", "2/3", 0.4184], ["Ge", "1c", "2/3", "1/3", 0.9082], ["S", "1b", "1/3", "2/3", 0.7907], ["S", "1c", "2/3", "1/3", 0.2811], ["S", "3d", 0.0872, 0.2437, 0.5263], ["S", "3d", 0.1084, 0.5871, 0.2686], ["S", "3d", 0.2451, 0.1603, 0.9982], ["S", "3d", 0.5223, 0.1079, 0.7603]]}}, "notes_on_the_results": {"notes": ["Through its 8 S, each La shares faces with 2 La and 1 Zn, edges with 4 La and 1 Ge, and corners with 6 La, 1 Zn and 2 Ge. Through its 6 S, Zn shares faces with 6 La, and corners with 6 La. Through its 4 S, each Ge shares edges with 3 La, and corners with 6 La.", "The formation energy is relative to double hcp La, hcp Zn, diamond Ge and orthorhombic S₈.", "The relaxed crystal is itself among the listed phases, one built by analogy with a form of Pr₆CdGe₂S₁₄.", "No moments survive from a start with parallel spins.", "The band gap is indirect, from Γ to a point near k = (0.31, 0.31, 0). The least direct gap lies at M. Here k is in the reciprocal axes of the conventional cell."]}, "run_times": {"relaxation_and_ground_state": ["The learned potential PET-MAD, first guess at the structure, which DFT may not use (23 atoms): 11 s on 4 vCPUs (Intel Xeon).", "r²SCAN single point (23 atoms, 24 k-points, spin-polarised): 39 s on 4 vCPUs (AMD EPYC).", "r²SCAN single point (23 atoms, 112 k-points): 18 s on 16 vCPUs (AMD EPYC).", "r²SCAN relaxation (23 atoms, 24 k-points, 7 steps): 19 s on 16 vCPUs (AMD EPYC).", "r²SCAN single point with band energies, 3 runs (23 atoms, 24 k-points): from 19 s (bands at 21 k-points) to 30 s (bands at 36 k-points) on 16 vCPUs (AMD EPYC), summing to 75 s.", "Together these used 33 vCPU-minutes."]}}